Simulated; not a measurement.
{"formula": "Fe3PtO", "space_group": "Pm-3m", "property": "magnetic ground state among collinear orders", "method": {"name": "r²SCAN", "program": "dft", "known_error": "On metals of V to Ni other than oxides and halides in our tests, it told rightly whether a magnet has a net moment or is an antiferromagnet in 82 of 96, made strong magnets' net moments 14% too large on average, and gave moments to 13 of 22 that have no magnetic order. Its competing phases and elements may have used any of our builds. Put on one zero, their energies agreed within 0.13 meV per atom in nine of ten, but about one magnetic run in fifty ended in another state."}, "notes": ["The moments are spins alone, and a site's is that within a sphere whose radius is about 0.4 of its atom's shortest bond.", "The values with spin–orbit coupling rest on a further run, with no atom moved and the spins started along c. All the others leave it out.", "Moments that are too large can reverse the polarisation's sign, as they do in iron.", "In our tests r²SCAN made most magnetic metals' net moments too large, a few by over half. A weak moment can be several times too large, and even a large one may not be real."], "caution": "Some of these results are doubtful; see the notes after them.", "values": {"magnetic_order": "ferromagnetic", "kind_of_order_is_decided_in_this_method": true, "net_moment_μB_per_formula_unit": 10.08, "magnetisation_T": 1.92, "site_moments_μB": {"Fe": 3.05, "Pt": 0.46, "O": 0.2}, "spin_polarisation_at_fermi_level_percent": -67, "with_spin_orbit": {"sizes_of_spin_moments_μB": {"Fe": 3.05, "Pt": 0.47, "O": 0.2}, "net_spin_moment_μB_per_formula_unit": 10.09}, "without_it_on_the_same_k_points": {"sizes_of_spin_moments_μB": {"Fe": 3.06, "Pt": 0.47, "O": 0.2}, "net_spin_moment_μB_per_formula_unit": 10.12}, "list_of_orders": [{"order": "parallel spins", "energy_meV_per_magnetic_atom": 0}, {"order": "spins opposed in half of the Fe–Fe pairs at 2.78 Å and all of the bridged Fe–Fe pairs at 3.94 Å", "energy_meV_per_magnetic_atom": 99}, {"order": "spins opposed in 1/4 of the Fe–Fe pairs at 2.78 Å and half of the bridged Fe–Fe pairs at 3.94 Å", "energy_meV_per_magnetic_atom": 138}]}, "structure": {"cell": {"a": 3.938}, "sites": [["Fe", "3c", 0, 0.5, 0.5], ["Pt", "1a", 0, 0, 0], ["O", "1b", 0.5, 0.5, 0.5]], "relaxed_in": "r²SCAN", "starting_structure": "a calculated one from the Alexandria database"}, "ground_state": {"method": "r²SCAN", "program": "dft", "energy_above_hull_meV_per_atom": 317}, "notes_on_the_results": {"notes": ["By their coarse meshes of k-points, the list's energies can be several meV off.", "The polarisation is averaged over about 0.1 eV, and is negative since it favours the minority spin.", "In a separate calculation of its elastic constants at 0 K, a strain lowered the structure's energy, so it came out mechanically unstable. These values are for it undistorted.", "The pairs that O bridges at over 140° are Fe–O–Fe at 3.94 Å (180°).", "This is the lowest state found from eight collinear starts. The list's distances and energies, per Fe, are from rougher runs with fewer k-points, on the structure relaxed from parallel spins. With the two compared states relaxed and with the full k-points, the best other state lies 86 meV per Fe higher. The list leaves out further states, from +150 up."]}}